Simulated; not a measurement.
{"formula": "ZnV2O6", "space_group": "C2/m", "property": "doping limits", "method": {"name": "r²SCAN supercells of the charged native defects, at one k-point, corrected for their size, and set against HSE06's band edges", "program": "VASP 6.6.1, with our DFT code for the band edges and the permittivity, and pydefect 0.10.1 for the correction", "known_error": "Where two crystals' limits differed by 0.75 eV or more, the one with the lower value had reached the higher measured carrier density in 26 of 26 p-type pairs, mostly against three oxides, and 36 of 47 n-type ones, and in wide gaps the limits can be too hopeful by 0.7 eV or more."}, "notes": ["The limits are from vacancies of Zn, V and O; interstitial Zn, V and O; the antisites O on Zn, O on V, Zn on O, V on O, V on Zn and Zn on V. Net charges are in brackets, with any spin. With its electrons paired, each is taken at its usual charges, or, if it has none, at growing charges of both signs, up to one that is too great for it, and beyond 4 only as far as its ions' full charges lead. Unpaired electrons are tried where one of those states has a level for them. A listed state needn't be the defect's stable one anywhere in the gap, and at a high charge may include carriers that the host traps beside it. The supercell has 72 atoms, and its images lie 9.6 Å apart. There, at one mean-value k-point, away from Γ, VASP relaxed 120 defect structures with PBEsol, and then, with r²SCAN, each defect's best at each charge that it held. A relaxation stops, often at its first step in the second functional, once it is predicted to gain under 4 meV more in the first or 8 meV in the second, and that gain is counted. One that runs out of steps may have up to 50 meV left. The size correction (after Kumagai and Oba) uses a static permittivity of 10 to 27 by axis.", "A limit is the Fermi level at which the first of these native defects costs nothing, and says nothing of whether a dopant dissolves or is shallow.", "The remaining notes are on the crystal's structure and ground state.", "A measured crystal that otherwise matches it is reported with a distortion to a lower symmetry, which the calculated one lacks.", "In our tests on thirteen oxides of pentavalent V, the gap in r²SCAN was from 13% narrower than the measured one to 30% wider, and more often wider."], "caution": "Some of these results are doubtful; see the notes after them.", "values": {"host_band_gap_eV": 3.82, "p_type_limit_above_valence_band_eV": 1.76, "n_type_limit_below_conduction_band_eV": 0.7, "growth_for_these_limits": "the best for each doping"}, "structure": {"cell": {"a": 9.265, "b": 3.477, "c": 6.633, "beta": 110.34}, "sites": [["Zn", "2a", 0, 0, 0], ["V", "4i", 0.1958, 0, 0.6607], ["O", "4i", 0.0379, 0, 0.7276], ["O", "4i", 0.3059, 0, 0.4325], ["O", "4i", 0.3458, 0, 0.8888]], "relaxed_in": "r²SCAN", "starting_structure": "a measured one from the Crystallography Open Database"}, "ground_state": {"method": "r²SCAN", "program": "our DFT code", "energy_above_hull_meV_per_atom": 4, "magnetic_order": "none"}, "notes_on_the_results": {"notes": ["Aligned by the mean electrostatic potential, HSE06's valence-band top lies 0.71 eV below r²SCAN's, and its conduction-band bottom 0.53 eV above r²SCAN's, whose gap is 2.58 eV with the supercell's settings. HSE06 can make a gap this wide too narrow, and both limits too hopeful. In our tests the limits were up to 0.7 eV too hopeful in main-group oxides and nitrides, and the gaps fell shortest in salts, while those of titanates and a tantalate were about right. The chemical potentials are bounded by the crystal's competing phases, calculated in our DFT code with r²SCAN at 0 K, and by O₂ at 1000 K and 1 bar, with free energies from CODATA and the NIST-JANAF tables. Any lower form of its own formula is ignored. These energies put the crystal 4 meV per atom above its competing phases of other formulas, which is within the functional's error, so it is taken as level with them, which narrows the chemical potentials' range or fixes them.", "p-type limit: 1.76 eV, counted from the valence-band top into the gap. With the Fermi level there, V on Zn (3+) costs nothing. This is with chemical potentials, counted from the elements at 0 K, of −2.58 eV for Zn, −5.91 eV for V and −1.10 eV for O, in equilibrium with O₂ gas at 1000 K and 1 bar, solid Zn₂V₂O₇ from the Materials Project and solid V₂O₅ from our own calculations.", "In that growth, with the Fermi level at the valence-band top, the formation energies, in the order in which the donors would pin it, are −5.27 eV for V on Zn (3+), −3.47 eV for V on Zn (2+, spin 1/2), −3.32 eV for the O vacancy (2+), −7.72 eV for interstitial V (5+), −6.08 eV for interstitial V (4+, spin 1/2), −2.82 eV for interstitial Zn (2+), −5.56 eV for Zn on O (4+), −8.21 eV for V on O (6+, spin 1/2), −9.42 eV for V on O (7+), −6.32 eV for V on O (5+, spin 1), −3.50 eV for Zn on O (3+, spin 1/2), −4.49 eV for V on O (4+, spin 1/2), −1.07 eV for the O vacancy (+, spin 1/2), −2.47 eV for V on O (3+, spin 1), −0.32 eV for interstitial Zn (+, spin 1/2), −0.12 eV for V on O (2+, spin 3/2), 0.00 eV for Zn on O (2+), 2.35 eV for O on Zn (2+), 2.42 eV for Zn on O (+, spin 1/2), 2.95 eV for O on Zn (+, spin 1/2) and 3.55 eV for V on O (+, spin 2). V on Zn (3+) has 5 O at 1.63 to 2.02 Å, where Zn had 6 O at 1.96 to 2.21 Å (of which 1 O is now 2.55 Å away), and lies 0.4 Å off the site.", "n-type limit: 0.70 eV, counted from the conduction-band bottom into the gap. With the Fermi level there, the Zn vacancy (2−) costs nothing. This is with chemical potentials, counted from the elements at 0 K, of −2.31 eV for Zn, −5.22 eV for V and −1.38 eV for O, in equilibrium with solid Zn₂V₂O₇ from the Materials Project, solid V₂O₅ from our own calculations and solid V₆O₁₃ from the Materials Project.", "In that growth, with the Fermi level at the conduction-band bottom, the formation energies, in the order in which the acceptors would pin it, are −1.39 eV for the Zn vacancy (2−), −1.49 eV for the V vacancy (5−), −0.44 eV for Zn on V (3−), 0.09 eV for the V vacancy (4−, spin 1/2), 0.46 eV for interstitial O (2−), 1.23 eV for Zn on V (2−, spin 1/2), 2.07 eV for O on Zn (2−), 4.07 eV for O on V (3−), 2.23 eV for interstitial O (−, spin 1/2), 4.54 eV for O on V (2−, spin 1/2), 2.98 eV for O on Zn (−, spin 1/2), 6.47 eV for O on V (−) and 8.86 eV for V on O (−). For O on V (5−) there is only a rough estimate from PBEsol, by which it would pin the Fermi level later. Around the Zn vacancy (2−), its 6 nearest O (at first 1.96 to 2.21 Å away) move about 0.25 Å outwards.", "O on Zn (4+), O on Zn (3+) and O on V (+) are left out, since each doesn't hold that charge here, and takes electrons from the valence band or from distant atoms. O on Zn (4−), O on Zn (3−), O on V (7−), O on V (6−), Zn on O (2−), Zn on O (−), V on O (3−) and V on O (2−) are left out, since each doesn't hold that charge here, and gives electrons to the conduction band or to distant atoms. Whether a defect holds a charge was tested only in PBEsol or r²SCAN, so a state that is left out might be held with the Fermi level between r²SCAN's band edge and HSE06's. A hole or an electron in a wide orbital that is made of a band's own states is taken to move with that band's edge from r²SCAN to HSE06. The formation energies above include that change, which is 1.05 eV for V on O (−).", "The remaining notes are on the crystal's structure and ground state.", "The crystal's relaxation began in space group C2 with 9 atoms in the primitive cell, and ended within 0.03 Å of the higher symmetry of space group C2/m."]}, "run_times": {"this_property": ["Our DFT code, r²SCAN single point (9 atoms, 108 k-points): 6 s on 4 vCPUs (AMD EPYC).", "Our DFT code, HSE06 single point with band energies (9 atoms, 108 k-points, bands at 5 k-points): 45 s on 16 vCPUs (AMD EPYC).", "Our DFT code, r²SCAN single point with band energies (9 atoms, 240 k-points, bands at 4 k-points): 20 s on 4 vCPUs (Intel Xeon).", "Our DFT code, r²SCAN DFPT Γ-point phonons, permittivity and Born charges with their ground state (9 atoms, 144 k-points, further k-points of its own for the field's response): 17 s on 16 vCPUs (AMD EPYC).", "pydefect, finite-size charge corrections, 161 runs: 1 to 4 s each on 4 vCPUs, summing to 6.2 min.", "Its runs, timed or not, include those on the perfect crystal, and any on an element, but not those behind its hull of competing phases."]}}